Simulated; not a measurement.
{"subject": "Diffusion of one Co adatom at an A step (with a square microfacet) of Zn(0001)", "series": ["Adatoms at an A step (with a square microfacet) of Zn(0001), in which the adatom changes", "Co adatoms at an A step (with a square microfacet) of metals' close-packed faces, in which the substrate's metal changes"], "substrate": "The cell has Zn₁₀₈ and one adatom, in 7.78 × 18.63 Å at 90°, and is 25.7 Å high. It was cut from the hcp crystal (a = 2.594 Å in r²SCAN+rVV10, and r²SCAN+rVV10's c/a of 1.881), with close-packed rows along x, and its lowest 54 atoms are held. The slab is the vicinal (1 0 -1 8) face, whose straight steps have no kinks and lie only four or five rows apart. The clean slab was relaxed in each semilocal method, also from one random shake, which found nothing lower by over 0.02 eV. No other reconstruction was tried, whatever the real face does.", "method": {"r²SCAN+rVV10": "Plane-wave PAW in the DFT code, with a cutoff of 510 eV (the middle of a smooth one), 4 × 2 k-points shifted off Γ, Gaussian smearing of 0.15 eV extrapolated to zero, and a dipole correction. Spin is collinear, with a free moment. Each site and saddle is converged to 0.03 eV/Å on DFT's own forces, and each saddle's DFT curvature along its path is negative or nearly zero, unless a doubt says otherwise. Forces had an SCF tolerance of 1e-6 eV an atom, which is looser than the default. Each energy had the default, and the program's search for lower electronic states.", "PBEsol": "Converged in the same way at its own lattice constant (+0.1%), with a cutoff of 420 eV. Its points began at r²SCAN+rVV10's, and it had no search of its own for other sites or paths.", "RPBE": "Converged in the same way at its own lattice constant (+3.2%), with a cutoff of 420 eV. Its points began at r²SCAN+rVV10's, and it had no search of its own for other sites or paths.", "search": "The learned potential PET-OMat-S v1.0.0 and then PET-OMAD-S v1.0.0, corrected to this case's 35 r²SCAN+rVV10 points, proposed the structures. From 18 unlike places it found 3 sites and traced 3 paths between sites. Exchange with the surface's atoms isn't covered. Every energy here is DFT's, but which sites a saddle joins, and the stability of each point in other directions, rest on that corrected potential.", "left_out": "The energies have no zero-point or thermal part, and no spin–orbit coupling. The cell is neutral, and the surface has no defects but those named."}, "known_errors": ["Against 5 measured barriers along steps, r²SCAN+rVV10's median error is 35% (0.27 eV), and against 10 measured Ehrlich–Schwoebel barriers it is 0.15 eV (120% of their mean size), with 0.68 eV the worst. PBEsol's are 39% and 136%, and RPBE's 30% and 98%. Always guessing the median measured value would err by 18% and 0.05 eV (44%), so both miss our marks. It was noticed afterwards that one measured descent probably counts from a trap at the step's brink. Counted so, r²SCAN+rVV10's median error falls to 0.10 eV (85%), which still misses. Real steps have kinks, at which descent can be easier. On flat faces, mostly of metals, r²SCAN+rVV10's barriers have a median error of 26% against 87 measurements, which misses our mark of 20%.", "Against 26 measured adsorption energies of metal atoms, nearly all on metals, r²SCAN+rVV10's median error is 26% (0.53 eV; always guessing the measured median gives 15%), and it binds too strongly in 21. That misses our mark of 10%.", "A harder search from other starts, begun on another potential, was made for 7 random cases of this sort (1 slower one had not ended, and may do worse). It changed none of 27 barriers by over 0.03 eV, and 1 more had a value in only one of the searches. Rearranged structures are only met by chance, and it met one over 0.1 eV below the usual search's lowest in none of those cases.", "In 4 random cases at steps, one more layer with a finer k-mesh and more vacuum changed barriers by a mean of 0.02 eV (4% of their mean size) and at most 0.05 eV, and adsorption energies by a mean of 0.01 eV (1% or less of their mean size) and at most 0.01 eV. It changed one case's Ehrlich–Schwoebel barriers by more, from +0.09 to -0.06 eV by a hop, and from -0.07 to -0.16 by exchange. Wider terraces weren't tried. "], "meanings": "An adsorption energy is from the clean slab and the free atom, and is negative where the atom binds. The terrace's hop runs along the step, between the first and second rows behind the edge's own. A barrier for descending counts from the lowest site at the brink, or from the terrace's if the brink has none. An Ehrlich–Schwoebel barrier is the descent's saddle less that of the terrace's hop. In an exchange the adatom takes the place of an atom of the edge, and pushes it out to the step's foot. Exchange on the terrace and along the foot isn't covered, though on some (100) faces it is the terrace's easier move.", "doubts": ["Some of these results are doubtful; see the notes after them."], "energies_eV": {"barrier for hopping along the step's foot": {"r²SCAN+rVV10": 0.198, "PBEsol": 0.04, "RPBE": 0.008}, "adsorption energy at the step's foot": {"r²SCAN+rVV10": -3.608, "PBEsol": -4.136, "RPBE": -2.949}, "adsorption energy in the rearranged structure": {"r²SCAN+rVV10": -4.039}}, "not_found": ["r²SCAN+rVV10 has no barrier for hopping on the terrace, as its search found no stable site or no path for that.", "r²SCAN+rVV10 has no barrier for descending by a hop, as its search found no stable site or no path for that."], "agreement_between_methods": ["The barrier for hopping along the step's foot spans 0.190 eV among these 3 methods, or 232% of their mean size.", "The adsorption energy at the step's foot spans 1.187 eV among these 3 methods, or 33% of their mean size.", "They agree on the sign of each energy that more than one of them gives."], "rates_per_second": {"about": "At 25, 100, 250 and 400 °C, for crossing one copy of that saddle from the site that its barrier counts from, by transition-state theory with no tunnelling or recrossing. Every method takes r²SCAN+rVV10's prefactors, which treat the adatom alone, on a held slab, as a quantum harmonic oscillator. The prefactors haven't been checked against measurements, and an error of 0.1 eV in a barrier changes a rate 49-fold at 25 °C and 5.6-fold at 400 °C.", "hopping along the step's foot": {"prefactor": "4.6e12, 4.6e12, 4.6e12, 4.6e12 (from vibrations of 3.9, 4.7 and 5.0 THz at the site, and 3.4 and 6.0 THz across the saddle)", "note": "The barrier is under 3 kT from 25 °C in PBEsol and RPBE. The motion is then no longer by separate hops, and the rate is only a scale.", "r²SCAN+rVV10": "2.1e9, 9.7e9, 5.7e10, 1.5e11", "PBEsol": "9.7e11, 1.3e12, 1.9e12, 2.3e12", "RPBE": "3.4e12, 3.6e12, 3.8e12, 4.0e12", "fastest_over_slowest": "1.6e3, 3.7e2, 68, 26"}}, "sites_and_saddles_in_r²SCAN+rVV10": {"site at the step's foot": {"nearest_neighbours_A": "2 Zn at 2.46, 2 Zn at 2.48, 1 Zn at 2.55", "distance_beyond_the_edge's_row_A": 2.21, "height_over_the_edge's_row_A": -0.22, "most_displaced_atom_of_the_slab": "Zn, by 0.26 Å", "adatom's_Bader_charge_e": 0.03, "adatom's_Hirshfeld_moment_muB": 2.03, "cell's_moment_muB": 1.97, "change_in_the_work_function_eV": -0.02, "atoms_around_the_adatom_A": "Co 0.00 0.00 0.00; Zn -1.35 0.02 -2.06; Zn 1.35 0.02 -2.06; Zn -1.32 -2.09 -0.20; Zn 1.32 -2.09 -0.20; Zn 0.00 2.16 -1.37; Zn 0.00 -2.17 -2.64; Zn -2.60 2.15 -1.38; Zn 2.60 2.15 -1.38"}, "saddle along the step's foot": {"nearest_neighbours_A": "1 Zn at 2.32, 1 Zn at 2.38, 1 Zn at 2.53, 1 Zn at 2.59, 1 Zn at 2.74", "distance_beyond_the_edge's_row_A": 2.02, "height_over_the_edge's_row_A": -0.47, "most_displaced_atom_of_the_slab": "Zn, by 0.72 Å", "adatom's_Bader_charge_e": 0.04, "adatom's_Hirshfeld_moment_muB": 1.91, "cell's_moment_muB": 1.81, "change_in_the_work_function_eV": 0.01, "adatom's_rough_share_of_the_motion_along_the_path": 0.56, "atoms_around_the_adatom_A": "Co 0.00 0.00 0.00; Zn -0.60 0.25 -2.22; Zn -0.73 -2.24 0.35; Zn 2.21 0.07 -1.22; Zn 0.86 2.21 -1.02; Zn 1.85 -2.01 0.23; Zn -1.71 2.18 -0.78; Zn 0.74 -1.98 -2.25; Zn -2.96 0.03 -1.08; Zn -1.85 -2.03 -2.28; Zn -3.29 -2.14 0.17"}, "rearranged structure": {"nearest_neighbours_A": "4 Zn at 2.50, 1 Zn at 2.53, 1 Zn at 2.54, 1 Zn at 2.55, 1 Zn at 2.60, 1 Zn at 2.61", "distance_beyond_the_edge's_row_A": 3.91, "height_over_the_edge's_row_A": -2.45, "most_displaced_atom_of_the_slab": "Zn, by 3.89 Å, with its neighbours 1 Zn at 2.57, 1 Zn at 2.58, 2 Zn at 2.63, 1 Zn at 2.65, 1 Zn at 2.70, 1 Zn at 2.74, 1 Zn at 2.76, 1 Zn at 2.81, 1 Zn at 2.90, 2 Zn at 2.95 Å", "adatom's_Bader_charge_e": -0.08, "adatom's_Hirshfeld_moment_muB": 1.55, "cell's_moment_muB": 1.44, "change_in_the_work_function_eV": -0.05, "atoms_around_the_adatom_A": "Co 0.00 0.00 0.00; Zn -1.26 -2.16 -0.10; Zn 1.26 -2.16 -0.10; Zn -1.27 1.97 0.88; Zn 1.27 1.96 0.91; Zn 0.00 -0.97 -2.33; Zn -1.30 1.26 -1.79; Zn 1.31 1.25 -1.79; Zn -2.58 -0.08 0.30; Zn 2.59 -0.08 0.30; Zn -2.59 -0.94 -2.37; Zn 2.60 -0.94 -2.37; Zn 0.02 3.49 -1.28"}}, "clean_surface": {"work_function_eV": {"r²SCAN+rVV10": 4.3, "PBEsol": 4.27, "RPBE": 3.96}}, "free_atom": {"moment_muB": {"r²SCAN+rVV10": 3.0, "PBEsol": 3.0, "RPBE": 3.0}}, "notes_on_the_results": {"doubts": ["The search met a structure in which the atom has gone beneath the surface, or displaced or reacted with its atoms, and which is 0.43 eV lower in r²SCAN+rVV10. So any barriers are those of a metastable adatom, and the barrier to that structure, which wasn't calculated, may be lower."]}, "run_times": ["r²SCAN+rVV10 relaxation of a bulk metal in the DFT code (2 atoms): 10 s on 8 vCPUs (AMD EPYC).", "r²SCAN+rVV10 relaxation of a clean slab (108 atoms): 30 s on one H100.", "search for sites and paths on the learned potential PET-OMat-S v1.0.0 (109 atoms): 212 s on 8 vCPUs (Intel Xeon).", "r²SCAN+rVV10 single points that steer the search in the DFT code, 5 runs (109 atoms): 18 to 50 s each on one H100.", "search for sites and paths on the learned potential PET-OMAD-S v1.0.0, corrected to the DFT points so far, 4 runs (109 atoms): 147 to 248 s each on 8 vCPUs (AMD EPYC, Intel Xeon).", "r²SCAN+rVV10 points that settle a minimum, and its search for lower states, in the DFT code, 3 runs (109 atoms): 57 to 99 s each on one H100.", "r²SCAN+rVV10 points that settle a saddle, and its search for lower states, in the DFT code, 2 runs (109 atoms): 76 to 283 s each on one H100.", "r²SCAN+rVV10 single point of a clean slab, with the search for lower states, in the DFT code (108 atoms): 27 s on one H100.", "r²SCAN+rVV10 states of a free atom in the DFT code (1 atoms): 152 s on 8 vCPUs (AMD EPYC).", "r²SCAN+rVV10 single points for the adatom's vibrations in the DFT code, 2 runs (109 atoms): 68 to 129 s each on one H100.", "PBEsol relaxation of a bulk metal in the DFT code (2 atoms): 8 s on 8 vCPUs (AMD EPYC).", "PBEsol relaxation of a clean slab, 2 runs (108 atoms): 9 to 20 s each on one H100.", "PBEsol single point of a clean slab, with the search for lower states, in the DFT code (108 atoms): 20 s on one H100.", "PBEsol states of a free atom in the DFT code (1 atoms): 26 s on 8 vCPUs (AMD EPYC).", "PBEsol points that settle a saddle, and its search for lower states, in the DFT code, 2 runs (109 atoms): 49 to 58 s each on one H100.", "PBEsol points that settle a minimum, and its search for lower states, in the DFT code (109 atoms): 33 s on one H100.", "RPBE relaxation of a bulk metal in the DFT code (2 atoms): 8 s on 8 vCPUs (AMD EPYC).", "RPBE relaxation of a clean slab, 2 runs (108 atoms): 11 to 21 s each on one H100.", "RPBE single point of a clean slab, with the search for lower states, in the DFT code (108 atoms): 20 s on one H100.", "RPBE states of a free atom in the DFT code (1 atoms): 30 s on 8 vCPUs (AMD EPYC).", "RPBE points that settle a saddle, and its search for lower states, in the DFT code, 2 runs (109 atoms): 67 to 107 s each on one H100.", "RPBE points that settle a minimum, and its search for lower states, in the DFT code (109 atoms): 73 s on one H100."]}